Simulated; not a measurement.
{"formula": "KBaAuS2", "space_group": "P2/c", "property": "spin–orbit splittings at the band edges", "method": {"name": "r²SCAN with spin–orbit coupling", "program": "dft", "known_error": "In our tests on 11 semiconductors with no atom heavier than tellurium, r²SCAN's split-off energies were typically 5% under the measured ones (in Carrier and Wei, arXiv:cond-mat/0403409), while its gaps are usually too narrow, and its spin splittings have had only one test against measurement (Sakano et al., arXiv:1205.3005)."}, "notes": ["The bands, and so the gap, were made self-consistent with spin–orbit coupling, with no atom moved.", "The crystal has an inversion, which with time reversal keeps every level twofold, so no band's spins are split.", "Coordinates of k are in the reciprocal axes of the conventional cell.", "The remaining notes are on the crystal's structure and ground state.", "The gap in r²SCAN+rVV10 is typically 20 to 30% too narrow, by our tests.", "With spin–orbit coupling a gap in r²SCAN+rVV10 is usually too narrow, so it needn't be nearer the real one than the gap without."], "values": {"r²SCAN_gap_without_the_coupling_eV": 2.56, "r²SCAN_gap_with_the_coupling_eV": 2.43, "valence_top_at": "zone-boundary point k = (0.5, 0, 0)", "conduction_bottom_at": "Γ", "valence_spin_splitting_meV": 0, "valence_spin_splitting_coefficient_α_eV_Å": 0, "conduction_spin_splitting_meV": 0, "conduction_spin_splitting_coefficient_α_eV_Å": 0}, "structure": {"cell": {"a": 7.278, "b": 4.94, "c": 8.404, "beta": 104.05}, "sites": [["K", "2e", 0, 0.4706, 0.25], ["Ba", "2f", 0.5, 0.7687, 0.25], ["Au", "2a", 0, 0, 0], ["S", "4g", 0.2797, 0.247, 0.0415]], "relaxed_in": "r²SCAN+rVV10", "starting_structure": "a calculated one from the Alexandria database"}, "ground_state": {"method": "r²SCAN+rVV10", "program": "dft", "energy_above_hull_meV_per_atom": 44, "magnetic_order": "none"}, "notes_on_the_results": {"notes": ["Without the coupling, neither edge is a threefold level that lies clear of the other bands, so no split-off energy is given."]}, "run_times": {"this_property": ["r²SCAN single point, 2 runs (10 atoms): 6 s (36 k-points) and 9 s (140 k-points) on 4 vCPUs.", "r²SCAN single point with band energies (10 atoms, 36 k-points, bands at 93 k-points): 9 s on 16 vCPUs (Intel Xeon).", "r²SCAN single point with band energies (10 atoms, 36 k-points, bands at 44 k-points): 7 s on 4 vCPUs (AMD EPYC).", "r²SCAN+SOC single point with band energies (10 atoms, 36 k-points, with a search for the band edges over many further k-points): 14 s on 16 vCPUs (Intel Xeon).", "Together these used 7.6 vCPU-minutes."]}}